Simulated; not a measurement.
{"formula": "BaLa2In2O7", "space_group": "P4_2/mnm", "property": "point defect", "of": {"defect": "Ba vacancy"}, "method": {"name": "HSE06 supercell at one k-point, with the atoms held where r²SCAN left them after a search in PBEsol, and corrected for its size", "program": "VASP 6.6.1, with our DFT code for the band gap and the permittivities, and pydefect 0.10.1 for the correction", "known_error": "This sort of defect wasn't checked systematically, but donors' levels deeper than 0.1 eV were 0.3 eV from measured ones on average, and anion vacancies' 0.5 eV; it binds localised holes less deeply than our study in r²SCAN, by up to 2 eV in the widest gaps."}, "notes": ["Only the nearest neighbours are listed, so longer bonds may be left out.", "The remaining notes are on the crystal's structure and ground state.", "The gap in r²SCAN is typically 20 to 30% too narrow, by our tests."], "caution": "Some of these results are doubtful; see the notes after them.", "structure": {"cell": {"a": 5.942, "c": 20.798}, "sites": [["Ba", "4f", 0.2421, 0.2421, 0], ["La", "8j", 0.2257, 0.2257, 0.1846], ["In", "8j", 0.2424, 0.2424, 0.3989], ["O", "4e", 0, 0, 0.0914], ["O", "4e", 0, 0, 0.3679], ["O", "4g", 0.2969, 0.7031, 0], ["O", "8h", 0, 0.5, 0.1131], ["O", "8j", 0.3136, 0.3136, 0.29]], "relaxed_in": "r²SCAN", "starting_structure": "a measured one from the Crystallography Open Database"}, "values": {"host_band_gap_eV": 4.08, "stable_charges": null, "transition_levels": [{"charges": "+1/-2", "above_valence_band_eV": null, "below_conduction_band_eV": null}]}, "ground_state": {"method": "r²SCAN", "program": "our DFT code", "energy_above_hull_meV_per_atom": 0, "magnetic_order": "none"}, "notes_on_the_results": {"notes": ["Charges from +2 to −2 were calculated, in a supercell of 96 atoms whose images lie 8.4 Å apart. There, at one mean-value k-point, away from Γ, VASP relaxed 36 defect structures with PBEsol, and then, with r²SCAN, the best at each charge that the defect held. A relaxation stops, often at its first step in the second functional, once it is predicted to gain under 4 meV more in the first or 8 meV in the second, and that gain is counted. One that runs out of steps may have up to 50 meV left. The size correction (after Kumagai and Oba) uses a static permittivity of 22.", "VASP then ran HSE06 on four of the defect's structures and on the perfect cell, with the atoms held. Those are the states that were stable in r²SCAN or might become so, and the hybrid hasn't tested any other charge. The valence-band top is the perfect cell's highest level, moved by r²SCAN's step from its k-point to the true top, and the gap of 4.1 eV is HSE06's by our DFT code.", "As the Fermi level rises through the gap, the defect's charge seems to go from +1 to −2. (+1/−2) isn't settled: at a charge of −1, the study in r²SCAN, with self-interaction taken out, traps its hole, and the hybrid binds it less than that study does, and by under 0.6 eV if at all, on a structure from that study. Whatever that state's energy, the charges 0 and −2 cross 0.46 eV above the valence-band top and 3.63 eV below the conduction-band bottom. The charge of +1 may not be stable at all, since the state at a charge of −1 may lie lower.", "Counting from the valence-band top, the study from r²SCAN's energies, in the same gap, has (+1/−1) unsettled at 0.38 eV; (−1/−2) at 0.82 eV. That study's energy at a charge of −1 isn't plain r²SCAN's, whose self-interaction tends to spread a carrier. The trapped hole's energy is taken from its orbital, as calculated in the same structure without that carrier. Not all of that study's levels are settled.", "At a charge of −2, its 10 nearest O (at first 2.76 to 3.22 Å away) move by 0.1 to 0.3 Å outwards. At a charge of +1, with one unpaired electron and 96% of the atoms' spin on two O, one O atom nearby moves 1.1 Å towards the site, and then has 1 O at 1.35 Å, while one other O atom moves 1.1 Å towards the site.", "At a charge of +1, HSE06 leaves a force of 1.2 eV/Å, net of any in the perfect cell, on an atom, so that state might gain up to some tenths of an eV by relaxing. With self-interaction taken out, the study in r²SCAN traps a hole 0.82 eV from the valence-band top, at a charge of −1. Methods can differ by half an eV or more on such a carrier, even on one structure.", "At a charge of +2 at least one starting structure didn't settle, or rearranged the whole cell, and is left out. At a charge of 0 or above, the vacancy's holes can bond the anions around it in many ways. So further starting structures brought those anions together, or moved one towards the empty site. The most promising new structures, if any, were also relaxed in r²SCAN, and count where it finds them clearly lower. A still lower one isn't ruled out.", "These further numbers aren't settled. A state at a charge of −1 isn't counted, since a carrier is bound less than in r²SCAN with its self-interaction taken out. If it is counted, then by HSE06's own states, at +1, 0, −1 and −2, the metastable (−1/−2) lies 0.46 eV above the valence-band top, and (+1/−2) lies 0.65 eV above the valence-band top.", "The study in r²SCAN has these doubts, which the hybrid hasn't tested. With the Fermi level at the valence-band top, La on Ba's site and a distant vacancy of La together cost 0.6 eV less, so there this vacancy may turn into such a pair.", "HSE06 often makes so wide a gap too narrow, by a few tenths of an eV or, in the widest, by over 2 eV, so levels may lie further from one edge or both than is given, and one just inside the true gap may be missed."]}, "run_times": {"this_property": ["Our DFT code, r²SCAN single point (48 atoms, 16 k-points): 24 s on 4 vCPUs (AMD EPYC).", "Our DFT code, HSE06 single point with band energies (48 atoms, 16 k-points, bands at 1 k-point): 5.1 min on 32 vCPUs (AMD EPYC).", "Our DFT code, r²SCAN single point with band energies (48 atoms, 36 k-points, bands at 4 k-points): 16 s on 16 vCPUs (AMD EPYC).", "Our DFT code, r²SCAN DFPT Γ-point phonons, permittivity and Born charges with their ground state (48 atoms, 16 k-points, further k-points of its own for the field's response): 3.8 min on 16 vCPUs (AMD EPYC).", "pydefect, finite-size charge corrections, 38 runs: 2 to 10 s each on 4 vCPUs, summing to 2.1 min.", "Its runs, timed or not, include those on the perfect crystal, and the semilocal search for the defect's structures."]}}